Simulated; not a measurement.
{"material": "amorphous Si₆₃Ca₃₇ oxide", "nominal_atomic_percent": {"Ca": 14.07, "O": 61.98, "Si": 23.95}, "how_its_cells_were_made": "The learned potential PET-MAD-S 1.6 cooled 6 melts of about 100 atoms (starting temperature 3200 to 4200 K) at 71 to 92 K/ps, with its pressure corrected to DFT's, to 45% of their starting temperature, and then to 300 K in a few ps. VASP, in r²SCAN+rVV10 without spin, then relaxed each glass's atoms and volume at 0 K. Springs kept the hot anions from pairing. So fast a quench leaves more disorder than a real glass has, and the composition may really crystallise or unmix.", "cell": "Number 4 of 6. One cell's values scatter about the glass's.", "atoms_in_the_cell": {"Ca": 14, "O": 62, "Si": 24}, "structure": {"method": "A learned potential's quench, last relaxed in r²SCAN+rVV10 by our DFT code.", "cubic_cell_side_angstrom": 11.082, "positions_angstrom": {"Ca": [[8.0, 9.92, 3.06], [8.61, 8.43, 8.18], [9.94, 6.09, 10.69], [0.09, 10.53, 0.08], [9.94, 2.32, 1.39], [2.53, 1.27, 8.42], [4.64, 3.32, 10.34], [6.22, 6.19, 4.26], [2.95, 6.65, 4.75], [9.55, 1.22, 6.85], [6.49, 6.32, 10.08], [7.1, 1.99, 3.82], [4.57, 10.52, 3.83], [1.65, 4.06, 1.95]], "O": [[9.09, 0.95, 3.5], [9.6, 7.91, 5.57], [4.36, 5.59, 9.95], [6.12, 4.78, 2.3], [6.41, 7.48, 8.24], [4.76, 0.7, 0.18], [2.19, 0.25, 10.54], [7.96, 2.99, 1.98], [2.19, 9.96, 8.14], [10.33, 9.9, 3.98], [9.29, 5.77, 3.98], [6.5, 8.6, 5.94], [7.73, 7.59, 2.96], [6.57, 4.36, 7.65], [2.33, 3.14, 9.67], [10.79, 5.64, 6.22], [1.43, 8.47, 1.75], [0.37, 3.11, 6.21], [7.27, 1.09, 0.06], [4.95, 1.76, 8.61], [8.28, 7.77, 10.59], [3.69, 8.3, 3.29], [8.19, 6.01, 6.4], [6.1, 10.76, 7.39], [3.55, 9.9, 1.32], [6.77, 4.2, 10.9], [2.32, 3.03, 4.49], [10.79, 9.12, 8.9], [8.54, 10.26, 6.62], [0.35, 1.07, 4.76], [10.3, 7.14, 2.0], [8.25, 10.2, 9.73], [0.52, 9.41, 6.33], [0.29, 0.5, 7.86], [2.72, 7.61, 9.27], [6.68, 10.83, 4.75], [0.38, 4.54, 8.55], [4.92, 6.56, 6.02], [4.17, 9.72, 9.8], [0.72, 7.83, 4.25], [6.18, 0.34, 2.4], [6.78, 4.11, 4.98], [8.57, 5.7, 8.97], [9.79, 1.2, 10.42], [8.47, 5.5, 1.4], [4.41, 3.42, 6.12], [4.12, 5.25, 3.67], [3.74, 0.92, 5.26], [4.77, 2.71, 3.58], [0.03, 3.29, 3.37], [3.52, 7.29, 0.7], [9.23, 3.77, 7.29], [1.73, 5.64, 10.56], [9.18, 9.77, 1.09], [1.58, 6.03, 2.79], [6.58, 9.67, 0.56], [4.2, 8.64, 7.31], [3.8, 3.75, 1.38], [0.09, 3.92, 0.07], [7.74, 1.4, 8.59], [0.23, 0.55, 2.09], [6.61, 2.05, 6.47]], "Si": [[6.23, 1.22, 7.86], [3.1, 8.4, 1.8], [3.58, 10.71, 10.97], [5.51, 7.72, 6.95], [3.36, 8.95, 8.63], [3.14, 6.5, 10.38], [1.18, 4.18, 9.97], [10.59, 0.39, 3.5], [8.34, 0.76, 9.98], [0.57, 10.0, 7.87], [7.31, 4.25, 1.3], [6.03, 3.59, 6.27], [10.84, 8.85, 5.08], [8.09, 4.95, 7.66], [9.48, 6.3, 5.49], [10.79, 4.27, 7.11], [4.64, 4.13, 2.68], [0.71, 7.33, 2.67], [8.88, 6.56, 2.59], [8.11, 9.27, 0.02], [7.0, 10.16, 6.16], [6.18, 0.18, 0.83], [3.81, 2.46, 4.91], [0.74, 2.66, 4.64]]}}, "density": {"method": "The volume that VASP's r²SCAN+rVV10 gave after the learned potential's quench.", "known_error": "It was 4% from the measured density (root mean square) in 45 oxide glasses and dense films.", "g_per_cm3": 2.72}, "thermal_conductivity": {"method": "Calculated by the harmonic theory of Allen and Feldman, in r²SCAN+rVV10 without spin, by our plane-wave PAW DFT code. That relaxed the cell's atoms again at its volume, to 0.003 eV/Å, and found its force constants by perturbation theory, at 500 eV and Γ. They were interpolated to 4×4×4 wavevectors, with the long-ranged forces of the Born charges. A mode's diffusivity sums its couplings to the others by the heat flux, and we gave that sum's delta function a Gaussian's standard deviation of 1.3 meV, which is four spacings of the lower half of the modes. The modes have Bose–Einstein statistics, and the structure is frozen at every temperature. Anharmonicity, the long free paths of sound waves, any electrons' heat and a film's interfaces are left out.", "known_error": "It usually reads low, and it failed its check on films. For about 55 bulk oxide glasses at room temperature, it gave a median 0.8 of the measured value, and 0.65 to 1.1 for eight in ten. About a quarter of those were measured as diffusivities, which we multiplied by our own heat capacities. For 19 oxide and nitride films the median was 0.8 too, but that range was 0.5 to 1.6, and it predicted the changes between one laboratory's films no better than assuming none. In–Zn and In–Ga–Zn oxides read 0.45 to 0.75, and no oxide of Hf or Zr could be checked. Other temperatures are nearly unchecked, and the cold values can be much lower still, as Si₃N₄'s was at 100 K.", "at_300_k_w_per_m_k": 0.808, "along_x_y_and_z_at_300_k_w_per_m_k": [0.848, 0.744, 0.832], "by_temperature_w_per_m_k": {"100 K": 0.438, "150 K": 0.588, "200 K": 0.687, "250 K": 0.757, "300 K": 0.808, "400 K": 0.879, "500 K": 0.923, "600 K": 0.952}}, "dielectric_response": {"method": "Perturbation theory in r²SCAN+rVV10 by our DFT code, on a shifted 2×2×2 mesh, with the ions' part from the harmonic modes at Γ. One soft mode can dominate that part in a cell.", "known_error": "These weren't themselves checked against measurements. In 356 oxide cells both constants were a median 2% above those of a method in VASP, whose static constant erred by about 25% against measured oxides. That one was 1.6 to 1.8 times too high for five of nine films with much La or Zr, and only 0.4 to 0.6 of the four highest measured constants, those of Nb₂O₅, SrTa₂O₆, LaLuO₃ and a bismuth borate.", "electronic_dielectric_constant": 2.57, "static_dielectric_constant": 7.31, "mean_born_charges_e": {"Ca": 2.37, "O": -1.73, "Si": 3.09}}, "run_times": ["r²SCAN+rVV10 relaxation, perturbation theory with a field and Allen–Feldman sums in our DFT code (100 atoms): 428 s on 16 vCPUs (AMD EPYC)."]}